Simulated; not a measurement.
{"formula": "C11H18Cl3N3O3", "space_group": "Pc", "property": "Bader charges", "method": {"name": "r²SCAN+rVV10, with Bader's analysis of the density", "program": "our DFT code", "known_error": "In our tests on over 100 crystals, our DFT code's and VASP's mean charges of an element differed by 0.01 e in the median, and by about 0.3 e at most, in perchlorates, where our DFT code's match a calculation with all the electrons."}, "notes": ["Sites are numbered by element in the order of the structure's list, and are given only where an element's atoms differ by 0.05 e or more.", "A Bader charge is not an oxidation state: in a salt it's usually smaller, and in an alloy it also counts how the atoms share the space.", "Our own script averages the atoms' charges, and gives any maximum of the density on a bond between two like atoms of a non-metal or metalloid to those atoms.", "The remaining notes are on the crystal's structure and ground state.", "In a crystal of molecules, the gap in r²SCAN+rVV10 was typically 35 to 45% narrower than by G₀W₀ in our tests."], "values": {"mean_charges_e": {"C": 0.55, "H": 0.14, "O": -1.25, "N": -1.32, "Cl": -0.28}, "charges_of_unlike_sites_e": {"C1": 0.08, "C2": 0.09, "C3": 1.57, "C4": 0.35, "C5": 0.08, "C6": 0.36, "C7": 1.57, "C8": -0.03, "C9": 0.08, "C10": 0.37, "C11": 1.58, "H1": 0.09, "H2": 0.09, "H3": 0.51, "H4": 0.09, "H5": 0.49, "H6": 0.03, "H7": 0.04, "H8": 0.11, "H9": 0.05, "H10": 0.04, "H11": 0.04, "H12": 0.0, "H13": 0.1, "H14": 0.04, "H15": 0.47, "H16": 0.05, "H17": 0.13, "H18": 0.12}, "mean_basin_volumes_Å3": {"C": 7.2, "H": 5.5, "O": 17.4, "N": 13.0, "Cl": 30.6}}, "structure": {"cell": {"a": 7.76, "b": 11.132, "c": 9.4, "beta": 115.07}, "sites": [["C", "2a", 0, 0.0082, 0], ["C", "2a", 0.0318, 0.4805, 0.6049], ["C", "2a", 0.1983, 0.0329, 0.6074], ["C", "2a", 0.4219, 0.292, 0.6047], ["C", "2a", 0.5185, 0.3538, 0.0305], ["C", "2a", 0.5154, 0.073, 0.6241], ["C", "2a", 0.5289, 0.3683, 0.8737], ["C", "2a", 0.5198, 0.2069, 0.4084], ["C", "2a", 0.5544, 0.2002, 0.5804], ["C", "2a", 0.763, 0.2259, 0.691], ["C", "2a", 0.9418, 0.3586, 0.597], ["H", "2a", -0.0057, 0.051, 0.8941], ["H", "2a", 0.1819, 0.4675, 0.6341], ["H", "2a", 0.2762, 0.0024, 0.4295], ["H", "2a", 0.2751, 0.2754, 0.5212], ["H", "2a", 0.3471, 0.2277, 0.7825], ["H", "2a", 0.3705, 0.1898, 0.3313], ["H", "2a", 0.4607, 0.3817, 0.5815], ["H", "2a", 0.5426, 0.4399, 0.0902], ["H", "2a", 0.5519, 0.0687, 0.7498], ["H", "2a", 0.5551, 0.2962, 0.3802], ["H", "2a", 0.6053, 0.009, 0.5983], ["H", "2a", 0.6069, 0.1414, 0.3817], ["H", "2a", 0.629, 0.2918, 0.1045], ["H", "2a", 0.7813, 0.2182, 0.8125], ["H", "2a", 0.8096, 0.4121, 0.7335], ["H", "2a", 0.8543, 0.1592, 0.6716], ["H", "2a", 0.9068, 0.0701, 0.4706], ["H", "2a", 0.9635, 0.4772, -0.0095], ["O", "2a", 0.2385, 0.0653, 0.744], ["O", "2a", 0.6327, 0.4471, 0.8596], ["O", "2a", 0.9743, 0.2792, 0.5202], ["N", "2a", 0.3198, 0.0343, 0.5413], ["N", "2a", 0.4271, 0.291, 0.7606], ["N", "2a", 0.832, 0.3429, 0.6734], ["Cl", "2a", 0.295, 0.2962, 0.0153], ["Cl", "2a", 0.9188, 0.1146, 0.101], ["Cl", "2a", 1.0157, 0.4166, 0.2451]], "relaxed_in": "r²SCAN+rVV10", "starting_structure": "a measured one from the Crystallography Open Database"}, "ground_state": {"method": "r²SCAN+rVV10", "program": "our DFT code", "energy_above_hull_meV_per_atom": 241, "magnetic_order": "none"}, "notes_on_the_results": {"notes": ["The remaining notes are on the crystal's structure and ground state.", "Its volume ends 5% smaller than in the measured structure from which it began. The calculation leaves out thermal and zero-point expansion."]}, "run_times": {"this_property": ["Our DFT code, r²SCAN+rVV10 single point with Bader charges (76 atoms, 60 k-points): 54 s on 16 vCPUs (AMD EPYC)."]}}